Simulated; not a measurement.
{"formula": "ZrIrPdSn", "space_group": "F-43m", "property": "relaxed structure and formation energy", "method": {"name": "r²SCAN", "program": "our DFT code", "known_error": "On alloys and other crystals with few anions or none in our tests, it missed measured formation enthalpies by 0.05 eV per atom and volumes by 1.5% on average. Its competing phases and elements may have used any of our builds. Put on one zero, their energies agreed within 0.13 meV per atom in nine of ten, but about one magnetic run in fifty ended in another state."}, "notes": ["A learned potential took the relaxation's first steps, and DFT finished it. No distortion of lower symmetry was looked for, except any that an order of spins or orbitals brings, so the crystal may be unstable against one.", "The values with spin–orbit coupling rest on a further run, with no atom moved. All the others leave it out. In our tests on six compounds, our DFT code and VASP differed by 0.01 eV per atom on average in the coupling's effect on the formation energy.", "The hull is built from a list of measured and predicted phases of these elements, in the same method. Most of those were relaxed by a learned potential and then loosely by DFT, which in a few left the potential's cell as it was.", "In our tests the cohesive energies of 22 transition metals missed by 0.4 eV per atom on average, and a compound carries its elements' errors in proportion.", "The states at the Fermi level are averaged over about 0.1 eV.", "Our list of phases has no other structure of this formula, so none was compared.", "r²SCAN puts grey tin, the reference for Sn, about 0.1 eV per atom too far below white tin, the metal (against the real difference in Mehl et al., arXiv:2010.07168). So a metal's formation energy can be about 0.1 eV too high for each Sn atom, as our fit to measured intermetallics also finds, with a wide scatter. That changes its energy above the hull only where elemental Sn is a competing phase."], "values": {"formation_energy_eV_per_atom": -0.687, "energy_above_hull_meV_per_atom": 99, "cohesive_energy_eV_per_atom": 5.73, "band_gap_eV": 0.0, "states_at_fermi_level_per_eV_per_atom": 0.63, "unenhanced_sommerfeld_coefficient_mJ_per_K2_per_mol_of_atoms": 1.47, "density_g_per_cm3": 11.97, "volume_Å3_per_atom": 17.64, "magnetic_order": "none", "formation_energy_with_spin_orbit_eV_per_atom": -0.675, "band_gap_with_spin_orbit_eV": 0.0, "states_at_fermi_level_with_spin_orbit_per_eV_per_atom": 0.63, "dimensions_of_bonding": 3, "is_polar": false, "nearest_neighbours_Å": {"Ir–Sn": 2.84, "Zr–Ir": 2.84, "Zr–Pd": 2.84}, "neighbours": {"Zr": "4 Ir at 2.84 Å, 4 Pd at 2.84 Å and 6 Sn at 3.28 Å", "Ir": "4 Zr at 2.84 Å, 4 Sn at 2.84 Å and 6 Pd at 3.28 Å", "Pd": "4 Zr at 2.84 Å, 4 Sn at 2.84 Å and 6 Ir at 3.28 Å", "Sn": "4 Ir at 2.84 Å, 4 Pd at 2.84 Å and 6 Zr at 3.28 Å"}, "lowest_mixture_of_other_formulas": [{"formula": "Zr2Ir5Sn", "space_group": "Pbam", "share_of_atoms": 0.4, "formation_energy_eV_per_atom": -0.793, "structure_is_by_analogy": true}, {"formula": "ZrPdSn", "space_group": "F-43m", "share_of_atoms": 0.4, "formation_energy_eV_per_atom": -0.863, "structure_is_from": "the Materials Project"}, {"formula": "PdSn", "space_group": "Pnma", "share_of_atoms": 0.133, "formation_energy_eV_per_atom": -0.503, "structure_is_from": "the Materials Project"}, {"formula": "ZrPd3", "space_group": "P6_3/mmc", "share_of_atoms": 0.067, "formation_energy_eV_per_atom": -0.847, "structure_is_from": "the Materials Project"}], "energy_above_that_mixture_meV_per_atom": 99}, "structure": {"cell": {"a": 6.56}, "sites": [["Zr", "4a", 0, 0, 0], ["Ir", "4c", 0.25, 0.25, 0.25], ["Pd", "4d", 0.75, 0.75, 0.75], ["Sn", "4b", 0.5, 0.5, 0.5]], "relaxed_in": "r²SCAN", "before_relaxation": {"source": "a calculated one from the Alexandria database", "space_group": "F-43m", "cell": {"a": 6.609}, "sites": [["Zr", "4a", 0, 0, 0], ["Ir", "4c", 0.25, 0.25, 0.25], ["Pd", "4d", 0.75, 0.75, 0.75], ["Sn", "4b", 0.5, 0.5, 0.5]]}}, "notes_on_the_results": {"notes": ["The formation energy is relative to ω-Zr (lower in r²SCAN than its usual form), fcc Ir, fcc Pd (ferromagnetic in r²SCAN, unlike the real metal; the moments lower that metal by about 10 meV per Pd atom) and grey Sn.", "No lower state came from starting with parallel or opposed spins."]}, "run_times": {"relaxation_and_ground_state": ["The learned potential PET-MAD, first guess at the structure, which DFT may not use (4 atoms): 10 s on 4 vCPUs (AMD EPYC).", "Our DFT code, r²SCAN single point, 13 runs: from 5 s (4 atoms, 5×5×5 k-mesh, spin-polarised) to 30 s (8 atoms, 256 k-points, spin-polarised, light settings) on 4 vCPUs, summing to 2.5 min.", "Our DFT code, r²SCAN relaxation, 2 runs (4 atoms): 10 s (8×8×8 k-mesh, 4 steps) and 16 s (14×14×14 k-mesh, 2 steps) on 4 vCPUs (Intel Xeon).", "Our DFT code, r²SCAN single point with band energies (4 atoms, 9×9×9 k-mesh, bands at 108 k-points): 14 s on 4 vCPUs (Intel Xeon).", "Our DFT code, r²SCAN single point with density of states (4 atoms, 2,000 k-points): 11 s on 4 vCPUs (AMD EPYC).", "Our DFT code, r²SCAN+SOC single point with density of states (4 atoms, 2,000 k-points): 10 s on 16 vCPUs (Intel Xeon).", "Together these used 17 vCPU-minutes."]}}